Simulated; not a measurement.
{"formula": "C24H20N2O12", "space_group": "P-1", "property": "refractive index and optical absorption", "method": {"name": "r²SCAN+rVV10 by independent particles, moved to HSE06's gap, without excitons, local fields, phonons or spin–orbit coupling", "program": "dft", "known_error": "In our tests on three crystals of molecules or rare-gas atoms the refractive index was 6 to 9% too high, partly because their relaxed cells are denser than the measured ones."}, "notes": ["Local fields, which are strong in a molecule or a molecular ion, would lower the index most along its bonds, and can halve the birefringence, though they hardly changed a carbonate's.", "The onsets rest on HSE06's gap, which is too narrow in such crystals, and leave out excitons, which lower a real edge and so take back much of that error, or reverse it. In our two tests, that gap lay 0.3 and 0.4 eV above the measured edge of absorption.", "Coordinates of k are in the reciprocal axes of the conventional cell.", "The remaining notes are on the crystal's structure and ground state.", "In a crystal of molecules, the gap in r²SCAN+rVV10 was typically 35 to 45% narrower than by G₀W₀ in our tests."], "values": {"refractive_index_at_long_wavelengths": 1.77, "electronic_permittivity": 3.14, "refractive_index_at_589_nm": 1.82, "refractive_index_at_589_nm_by_polarisation": {"at 33° from a": 1.57, "at 53° from c": 1.9, "at 20° from b": 1.97}, "birefringence_at_long_wavelengths": 0.345, "birefringence_at_589_nm": 0.393, "abbe_number": 20, "onset_of_direct_absorption_at_1_per_μm_eV": 3.76, "onset_above_band_gap_eV": 0.11, "onset_of_direct_absorption_at_10_per_μm_eV": 3.82, "direct_absorption_at_589_nm_per_μm": 0, "efficiency_of_an_ideal_solar_cell_0.5_μm_thick_by_direct_absorption_percent": 0.4}, "structure": {"cell": {"a": 6.342, "b": 9.462, "c": 9.739, "alpha": 66.36, "beta": 89.66, "gamma": 83.45}, "sites": [["C", "2i", 0.0101, 0.1438, 0.005], ["C", "2i", 0.0121, 0.3006, 0.0035], ["C", "2i", 0.1225, 0.9578, 0.8986], ["C", "2i", 0.1306, 0.101, 0.9048], ["C", "2i", 0.2152, 0.6691, 0.4873], ["C", "2i", 0.2378, 0.5306, 0.4678], ["C", "2i", 0.2568, 0.9204, 0.7866], ["C", "2i", 0.2803, 0.8004, 0.3753], ["C", "2i", 0.3195, 0.5245, 0.3368], ["C", "2i", 0.3469, 0.3741, 0.3202], ["C", "2i", 0.3645, 0.796, 0.2451], ["C", "2i", 0.3834, 0.6581, 0.2254], ["H", "2i", 0.0985, 0.0035, 0.3569], ["H", "2i", 0.1323, 0.491, 0.917], ["H", "2i", 0.1495, 0.6752, 0.5881], ["H", "2i", 0.1941, 0.4253, 0.5548], ["H", "2i", 0.2291, 0.1824, 0.8295], ["H", "2i", 0.2684, 0.9339, 0.5028], ["H", "2i", 0.3621, 0.0198, 0.3281], ["H", "2i", 0.4112, 0.901, 0.1591], ["H", "2i", 0.4483, 0.6541, 0.1239], ["H", "2i", 0.4601, 0.2816, 0.1894], ["O", "2i", 0.1057, 0.6553, 0.9167], ["O", "2i", 0.1436, 0.3854, 0.9114], ["O", "2i", 0.1658, 0.9377, 0.666], ["O", "2i", 0.3062, 0.2513, 0.4169], ["O", "2i", 0.453, 0.8832, 0.8196], ["O", "2i", 0.4237, 0.3874, 0.189], ["N", "2i", 0.255, 0.9475, 0.3912]], "relaxed_in": "r²SCAN+rVV10", "starting_structure": "a measured one from the Crystallography Open Database"}, "ground_state": {"method": "r²SCAN+rVV10", "program": "dft", "energy_above_hull_meV_per_atom": 168, "magnetic_order": "none"}, "notes_on_the_results": {"notes": ["Every transition is moved up by 0.87 eV, which makes the least direct gap 3.76 eV, as in HSE06. The band gap in HSE06 is 3.65 eV, and without phonons nothing is absorbed between the two.", "The transition across r²SCAN+rVV10's least direct gap, at a point near k = (0.41, 0.03, −0.32), is weak: its Kane energy 2|p|²/m is 0.36 eV, as a mean over polarisations. The first transition at that point whose mean Kane energy is 1 eV or more lies 1.23 eV higher. But absorption is strong just above that gap, so the transition across the least direct gap doesn't describe the edge.", "Some polarisation reaches 1 per μm at 3.76 eV, and each has done so by 4.54 eV. But they don't all reach it at once until 4.74 eV.", "Up to 11 eV, the mean ε₂, smoothed by 0.1 eV, has 5 peaks, of which the lowest in energy and the most prominent are 0.89 at 3.9 eV, 4.0 at 5.1 eV, 3.2 at 6.1 eV and 2.1 at 8.0 eV.", "The remaining notes are on the crystal's structure and ground state.", "Its volume ends 6% smaller than in the measured structure from which it began. The calculation leaves out thermal and zero-point expansion."]}, "run_times": {"this_property": ["HSE06 single point with band energies (58 atoms, 24 k-points, bands at 6 k-points): 28 s on 32 vCPUs (Intel Xeon).", "r²SCAN+rVV10 single point with independent-particle optics (58 atoms, 36 k-points, 18-point k-mesh for the optics, 233 bands, k·p interpolation between the k-points): 37 s on 16 vCPUs (AMD EPYC).", "r²SCAN+rVV10 single point with independent-particle optics (58 atoms, 36 k-points, 1 k-point for the optics, 80 empty bands): 28 s on 16 vCPUs (AMD EPYC).", "Together these used 32 vCPU-minutes."]}}